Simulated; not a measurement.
{"formula": "Sr2ZnMoO6", "space_group": "Fm-3m", "property": "band gap", "method": {"name": "HSE06, without phonons or spin–orbit coupling, but for the values that name the coupling", "program": "dft", "known_error": "In our tests on 25 oxides of early transition metals to which it gave 2 to 4 eV, HSE06 missed the measured gap, mostly an edge of absorption, by 0.4 eV on average, and was usually too wide."}, "notes": ["The remaining notes are on the crystal's structure and ground state.", "A real form can lie above another if it is made at high pressure or temperature. DFT can also misrank two forms, as r²SCAN puts rutile above anatase, and hcp Co above bcc."], "structure": {"cell": {"a": 7.927}, "sites": [["Sr", "8c", 0.25, 0.25, 0.25], ["Zn", "4a", 0, 0, 0], ["Mo", "4b", 0.5, 0.5, 0.5], ["O", "24e", 0.2594, 0, 0]], "relaxed_in": "r²SCAN", "starting_structure": "a calculated one from the Materials Project"}, "values": {"band_gap_eV": 3.54, "gap_type": "indirect", "valence_top_at": "L", "conduction_bottom_at": "X", "least_direct_gap_eV": 3.68, "least_direct_gap_at": "X", "band_gap_with_spin_orbit_eV": 3.51}, "measured": ["Measured on Sr2ZnMoO6 (I4/m): band gap 2.7 eV (powder, diffuse reflectance)."], "ground_state": {"method": "r²SCAN", "program": "dft", "energy_above_hull_meV_per_atom": 13, "band_gap_eV": 2.38, "magnetic_order": "none"}, "notes_on_the_results": {"notes": ["The gap with spin–orbit coupling is HSE06's, less the 0.03 eV that the coupling takes from the gap in r²SCAN on this structure.", "The remaining notes are on the crystal's structure and ground state.", "Another structure of this formula, a measured one (COD 1563082) in space group I4/m, lies 11 meV per atom below the crystal."]}, "run_times": {"this_property": ["HSE06 single point (10 atoms, 4×4×4 k-mesh): 9 s on 16 vCPUs (AMD EPYC).", "r²SCAN+SOC single point with band energies (10 atoms, 4×4×4 k-mesh, with a search for the band edges over many further k-points): 6 s on 16 vCPUs (AMD EPYC).", "Together these used 4.0 vCPU-minutes.", "Of these, the runs added for a study of the band edges with spin–orbit coupling (methods run: r²SCAN+SOC) used 96 vCPU-seconds.", "A calculation may also rest on runs that weren't added for it."]}}